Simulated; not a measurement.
{"formula": "SrMgGe", "space_group": "Pnma", "property": "point defect", "of": {"defect": "interstitial H"}, "method": {"name": "HSE06 supercell at one k-point, with the atoms held where r²SCAN left them after a search in PBEsol, and corrected for its size", "program": "VASP 6.6.1, with our DFT code for the band gap and the permittivities, and pydefect 0.10.1 for the correction", "known_error": "Hydrogen's levels were 0.09 eV from measured ones on average in eight semiconductors."}, "notes": ["Only its likeliest places were calculated, so a lower one may have been missed. Only the nearest neighbours are listed, so longer bonds may be left out.", "A shallow level's depth isn't the hybrid's own, since the model takes its mass and permittivity from the study in r²SCAN.", "The remaining notes are on the crystal's structure and ground state.", "A real form can lie above another if it is made at high pressure or temperature. DFT can also misrank two forms, as r²SCAN puts rutile above anatase, and hcp Co above bcc."], "caution": "Some of these results are doubtful; see the notes after them.", "values": {"host_band_gap_eV": 0.39, "stable_charges": [0, -1], "transition_levels": [{"charges": "0/-1", "above_valence_band_eV": 0.0, "below_conduction_band_eV": 0.39, "kind": "shallow acceptor"}]}, "structure": {"cell": {"a": 7.842, "b": 4.605, "c": 8.567}, "sites": [["Sr", "4c", 0.0151, 0.25, 0.1834], ["Mg", "4c", 0.1413, 0.25, 0.5629], ["Ge", "4c", 0.2803, 0.25, 0.8914]], "relaxed_in": "r²SCAN", "starting_structure": "a calculated one from the Materials Project"}, "ground_state": {"method": "r²SCAN", "program": "our DFT code", "energy_above_hull_meV_per_atom": 11, "magnetic_order": "none"}, "notes_on_the_results": {"notes": ["Charges from +1 to −1 were calculated, in a supercell of 48 atoms whose images lie 11.6 Å apart. There, at one mean-value k-point, away from Γ, VASP relaxed ten defect structures with PBEsol, and then, with r²SCAN, the best at each charge that the defect held. A relaxation stops, often at its first step in the second functional, once it is predicted to gain under 4 meV more in the first or 8 meV in the second, and that gain is counted. One that runs out of steps may have up to 50 meV left. The size correction (after Kumagai and Oba) uses a static permittivity of 23 to 31 by axis, from our DFT code's perturbation theory with r²SCAN. That functional gives this crystal a direct gap of only 0.32 eV, so the permittivity is a rough one, from a coarse k-mesh that avoids the points of high symmetry.", "VASP then ran HSE06 on four of the defect's structures and on the perfect cell, with the atoms held. Those are the states that were stable in r²SCAN or might become so, and the hybrid hasn't tested any other charge. The valence-band top is the perfect cell's highest level, moved by r²SCAN's step from its k-point to the true top, and the gap of 0.4 eV is HSE06's by our DFT code.", "As the Fermi level rises through the gap, the defect's charge goes from 0 to −1. (0/−1) is shallow: no deeper state of its hole was found, and a hydrogen-like model with a calculated band mass of 0.42 free-electron masses binds it by under 0.01 eV. No positive state was found to be stable in the gap (though the crossing (+1/−1) lies only 0.01 eV inside the valence band).", "Counting from the valence-band top, the study from r²SCAN's energies, in the same gap, has (0/−1) shallow, under 0.01 eV from the valence-band top by a hydrogen-like model.", "At a charge of −1, it has 1 Mg at 1.86 Å and 3 Sr at 2.30 to 2.43 Å.", "These further numbers aren't settled. Another state at a charge of 0 isn't counted, since some of the charge is in a band. If it is counted, then by HSE06's own states, at +1, 0 and −1, (0/−1) lies 0.07 eV inside the valence band. The energy of so spread a hole depends on the cell. At its one k-point, the perfect crystal's highest filled level lies 0.29 eV below the valence-band top, and the hole gains up to 0.11 eV by exchange with itself.", "The remaining notes are on the crystal's structure and ground state.", "The crystal lies 11 meV per atom above another structure of this formula, one built by analogy with a form of BaMgGe, in space group P4/nmm.", "In r²SCAN, a gap as narrow as this crystal's is often half the real one, or less."]}, "run_times": {"this_property": ["Our DFT code, r²SCAN single point (12 atoms, 45 k-points): 9 s on 4 vCPUs (AMD EPYC).", "Our DFT code, HSE06 single point with band energies (12 atoms, 54 k-points, bands at 4 k-points): 85 s on 16 vCPUs (AMD EPYC).", "Our DFT code, r²SCAN single point with band energies (12 atoms, 72 k-points, bands at 4 k-points): 10 s on 4 vCPUs (AMD EPYC).", "Our DFT code, r²SCAN DFPT permittivity and Born charges with their ground state (12 atoms, 45 k-points): 1.7 min on 16 vCPUs (AMD EPYC).", "Our DFT code, r²SCAN DFPT Γ-point phonons with their ground state (12 atoms, 45 k-points): 11 min on 16 vCPUs (AMD EPYC).", "pydefect, finite-size charge corrections, 12 runs: 2 to 4 s each on 4 vCPUs, summing to 34 s.", "Its runs, timed or not, include those on the perfect crystal, and the semilocal search for the defect's structures."]}}